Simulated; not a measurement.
{"formula": "Te", "space_group": "P6_3mc", "property": "electric field gradients and quadrupole couplings", "method": {"name": "r²SCAN+rVV10", "program": "dft", "known_error": "In our tests on 74 crystals, 83 quadrupole couplings of various elements lay typically 10% from the measured ones, and within 25% four times in five, though small ones can be far off."}, "notes": ["The gradients are for atoms at rest. Vzz is the tensor's principal value of largest size. A site's number counts its element's sites in the structure's order.", "Spin–orbit coupling is left out, which can move the gradients at and beside Te. In our tests it moved some heavy elements' by next to nothing, and Bi's in Bi₂Se₃ by over half.", "The remaining notes are on the crystal's structure and ground state.", "The ground state's two gaps alone don't show whether spin–orbit coupling has inverted the bands."], "caution": "The crystal's structure or ground state is in some doubt; see the notes after the results.", "structure": {"cell": {"a": 4.198, "c": 13.204}, "sites": [["Te", "2a", 0, 0, 0], ["Te", "2b", "1/3", "2/3", 0.1394], ["Te", "2b", "1/3", "2/3", 0.7784]], "relaxed_in": "r²SCAN+rVV10", "starting_structure": "a calculated one from the Open Quantum Materials Database"}, "values": {"sites": {"Te1": {"Vzz_1e21_V_per_m2": 5.66, "asymmetry": 0.01, "Vzz_axis": "along c"}, "Te2": {"Vzz_1e21_V_per_m2": 5.48, "asymmetry": 0.0, "Vzz_axis": "along c"}, "Te3": {"Vzz_1e21_V_per_m2": 4.03, "asymmetry": 0.01, "Vzz_axis": "along c"}}}, "ground_state": {"method": "r²SCAN+rVV10", "program": "dft", "energy_above_hull_meV_per_atom": 82, "magnetic_order": "none"}, "notes_on_the_results": {"notes": ["By Löwdin's projections, Te1's p orbital along the axis of Vzz holds 1.39 electrons, and the two across it 1.42 each on average; Te2's p orbital along the axis of Vzz holds 1.15 electrons, and the two across it 1.20 each on average; Te3's p orbital along the axis of Vzz holds 1.39 electrons, and the two across it 1.41 each on average. These counts move charge from anions to cations, so they compare only between sites with like neighbours, and to about 0.03 electron. In our tests an imbalance of under 0.2 electron followed the gradient poorly.", "The remaining notes are on the crystal's structure and ground state.", "The crystal's relaxation began in space group Cmc2_1 with 6 atoms in the primitive cell, and ended within 0.03 Å of the higher symmetry of space group P6_3mc.", "The crystal lies 82 meV per atom above another structure of this formula, a measured one (COD 9008580) in space group P3_221, whose strongest bonds, judged by their lengths, form chains.", "In r²SCAN+rVV10, a gap as narrow as this crystal's is often half the real one, or less."]}, "run_times": {"this_property": ["r²SCAN+rVV10 single point with electric field gradients (6 atoms, 225 k-points): 28 s on 4 vCPUs (Intel Xeon).", "r²SCAN+rVV10 single point (6 atoms, 225 k-points): 38 s on 4 vCPUs (Intel Xeon).", "Together these used 4.4 vCPU-minutes."]}}